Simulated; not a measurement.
{"formula": "YTh3P4", "space_group": "Pm-3m", "property": "orbital make-up of the electronic states", "method": {"name": "r²SCAN, with Löwdin's projections of the states", "program": "our DFT code", "known_error": "In our tests on 61 crystals, our DFT code and VASP agreed within 0.05 eV on a centre and 1 point on a share nine times in ten, but another choice of orbitals often changes a share by 10 to 60% of itself, and typically moves a centre by 0.1 eV, or by 0.3 for an early metal's d and 0.7 for a metal's p."}, "notes": ["Our DFT code projects the states on free atoms' orbitals, made orthogonal by Löwdin's method, and our own script averages over energy, so counts and shares are approximate.", "A shell's centre is the mean energy of the middle 80% of its filled states, over all its element's atoms, and its marks are the means around their 10% and 90% points. Its count includes its share of the bonds, so a formally empty shell has one too.", "Energies are from the Fermi level, and states are counted down to −12 eV, or −17 for Y 4d, Th 6d and P 3p. A shell may have gaps between its marks, so its centre is a mean and needn't be a level. Weight in a distant band can pull a mark far out, and the centre too.", "Densities of states are of both spins, and are converged to about 5%, except beside narrow peaks and in dips. Those at the Fermi level are averaged over about 0.1 eV, so beside a steep edge they take in its tail.", "The rest of the states lies in shells that aren't named, such as most elements' outer s, or in no orbital, as between the atoms. Most metals' empty p shells aren't projected on, so their neighbours' counts and shares take in part of that weight.", "The d shells of Y and Th are wide enough to take in part of the neighbours' states, so their weight in the filled states and at the Fermi level can be too high.", "The f shell of Th is empty in the free atom, so its count is mixed in from other states, and its weight in the filled states and at the Fermi level depends much on the projection.", "These states are calculated without spin–orbit coupling, which would split Th 5f and Th 6d."], "structure": {"cell": {"a": 5.832}, "sites": [["Y", "1a", 0, 0, 0], ["Th", "3c", 0, 0.5, 0.5], ["P", "1b", 0.5, 0.5, 0.5], ["P", "3d", 0.5, 0, 0]], "relaxed_in": "r²SCAN", "starting_structure": "a calculated one from the Alexandria database"}, "values": {"filled_shells": {"Y 4d": {"electrons_per_atom": 1.9, "centre_eV": null, "lower_mark_eV": null, "upper_mark_eV": -0.7}, "Th 6d": {"electrons_per_atom": 2.7, "centre_eV": null, "lower_mark_eV": null, "upper_mark_eV": -0.6}, "Th 5f": {"electrons_per_atom": 0.5, "centre_eV": -2.17, "lower_mark_eV": -5.6, "upper_mark_eV": -0.2}, "P 3p": {"electrons_per_atom": 3.7, "centre_eV": -3.19, "lower_mark_eV": -4.5, "upper_mark_eV": -2.2}}, "states_at_the_fermi_level_per_eV_per_atom": 0.45, "mean_states_per_eV_per_atom_in_ranges_from_the_fermi_level": {"−1.5 to 0 eV": 0.25, "−0.3 to 0 eV": 0.38, "0 to 0.3 eV": 0.58, "0 to 1.5 eV": 0.76}, "shares_at_the_fermi_level_percent": {"Th 6d": 46, "Th 5f": 26, "Y 4d": 14, "P 3p": 9, "the rest": 5}, "states_at_the_fermi_level_per_eV_per_atom_of_its_element": {"Y 4d": 0.5, "Th 6d": 0.56, "Th 5f": 0.31, "P 3p": 0.081}}, "ground_state": {"method": "r²SCAN", "program": "our DFT code", "energy_above_hull_meV_per_atom": 6, "magnetic_order": "none"}, "notes_on_the_results": {"notes": ["Part of Y 4d lies far down, among the s bands, which pull its lower mark down to −8.5 eV, and can pull its centre too, which comes out at −3.14 eV, so neither is given as a value.", "Part of Th 6d lies far down, among the s bands, which pull its lower mark down to −9.2 eV, and can pull its centre too, which comes out at −3.43 eV, so neither is given as a value.", "Within 1.5 eV of the Fermi level the density of states, per eV and atom and averaged over about 0.1 eV, is highest (1.42) at the upper end of that range. Within 1.5 eV of the Fermi level it is lowest (0.070) at the lower end of that range."]}, "run_times": {"this_property": ["Our DFT code, r²SCAN single point with density of states (8 atoms, 6×6×6 k-mesh, 11×11×11 k-mesh for the density of states): 12 s on 4 vCPUs (AMD EPYC)."]}}